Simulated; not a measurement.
{"formula": "AgGa7Al3", "space_group": "P3m1", "property": "plasma frequency and Fermi velocity", "method": {"name": "r²SCAN", "program": "The DFT code and BoltzTraP2 26.3.1", "known_error": "In our tests on 28 metals, its plasma frequencies missed the measured ones by 13% in the median and were mostly too high, most of all in the magnets Fe and FeSn, at 1.7 and 2.6 times the measured."}, "notes": ["BoltzTraP2 interpolated the bands from 7106 irreducible k-points. The sums over the Fermi surface are at 300 K, without spin–orbit coupling. The plasma frequency is Drude's, unscreened. All electrons are taken to have one mean free path λ, which isn't calculated. Correlations that make electrons heavier are left out."], "values": {"plasma_frequency_eV": 5.93, "rms_fermi_velocity_1e5_m_per_s": 8.87, "resistivity_times_mean_free_path_1e-16_ohm_m2": 13.6, "lowest_plasma_frequency_eV": 5.14, "highest_plasma_frequency_eV": 6.29, "resistivity_times_mean_free_path_along_best_axis_1e-16_ohm_m2": 12.0, "resistivity_times_mean_free_path_along_worst_axis_1e-16_ohm_m2": 18.4}, "structure": {"cell": {"a": 6.134, "c": 6.052}, "sites": [["Ag", "1a", 0, 0, 0], ["Ga", "1b", "1/3", "2/3", 0.3053], ["Ga", "3d", 0.5187, 0.4813, 0.9797], ["Ga", "3d", 0.822, 0.178, 0.3459], ["Al", "3d", 0.1702, 0.8298, 0.6626]], "relaxed_in": "r²SCAN", "starting_structure": "a calculated one from the Alexandria database"}, "ground_state": {"method": "r²SCAN", "program": "dft", "energy_above_hull_meV_per_atom": 115, "magnetic_order": "none"}, "notes_on_the_results": {"notes": ["The plasma frequency is 6.29 eV in the ab plane and 5.14 along c, with a root mean square of 5.93. On their own k-mesh, these sums have 0.31 states per eV and atom at the Fermi level.", "The resistivity times λ is 12.0 × 10⁻¹⁶ Ω m² in the ab plane and 18.4 along c, with a harmonic mean of 13.6."]}, "run_times": {"this_property": ["r²SCAN single point with band energies, 16 runs (11 atoms, 336 k-points): from 9 s (bands at 62 k-points) to 71 s (bands at 1,422 k-points) on 16 vCPUs (AMD EPYC), summing to 9.2 min.", "BoltzTraP2, band interpolation and Boltzmann transport, 5 runs (11 atoms, 8 bands): from 8 s (62 irreducible k-points) to 33 s (2,083 irreducible k-points) on 4 vCPUs (AMD EPYC), summing to 84 s.", "BoltzTraP2, band interpolation and Boltzmann transport (11 atoms, 8 bands, 7,106 irreducible k-points): 4.1 min on 32 vCPUs (AMD EPYC).", "Together these used 4.7 vCPU-hours."]}}